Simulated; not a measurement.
{"film": "amorphous Ga–Zn oxide (Ga:Zn = 2:1)", "defect": "one F in place of an O", "method": "Plane-wave PAW DFT in our DFT code, at the one k-point (¼, ¼, ¼) and at the film's own fixed lattice. r²SCAN found the structures, with the middle of a smooth cutoff at 330 eV in the searches and then at 540 eV. HSE06, DD-PBE0 and HISS are single points at those structures, at 510 eV. DD-PBE0 has 1/ε∞ = 0.313 of exact exchange, by the film's calculated ε∞, and HISS is a double range-separated hybrid. An even number of electrons was relaxed without spin, and then tested for a lower magnetic state in r²SCAN, but not in the hybrids. \"HSE06, relaxed\" is no single point, but has each structure converged again in HSE06. At each charge DFT relaxed starting structures about the site. Where a first round of those gave a form of the wanted sort, with an even number of electrons, a learned potential proposed more. The lowest form of that sort was taken, which needn't be the lowest in the cell. Where hops were searched, it then settled, step by step, into any lower minimum that it reaches with its charge kept, either over less than 0.2 eV or, if that minimum is no hop away, by a way no higher than its lowest hop. The film wasn't annealed about it. At +1 it's the ion F⁻ at the chosen O's site, or within 2.5 Å of it. At −1, r²SCAN searched for a form that traps two further electrons on metals, of which one lies within 4.2 Å of that site or of the ion. Where there is none, or the level (+1/−1) lies over the conduction edge, it's a shallow donor as far as this search shows, and any such trap is at most metastable. Its starts had the ion at or beside its site, so that form and level are for an ion that has had no time to diffuse away. Parting into a neutral vacancy and a distant ion is often lower, and is estimated apart, where both were calculated. That adds the vacancy's formation energy to that of the added ion that is its cell's lowest in r²SCAN, with no interaction or barrier. Charge 0 wasn't searched, since all three traps of one electron that we tested gave it to the band in a larger cell. A formation energy has the Fermi level at the same method's conduction edge, counts F from ½F₂ and O from ½O₂ at rest, and has Kumagai and Oba's correction for a charge's images. A level (q/q′) is the Fermi level at which those charges' lowest forms tie. Unless they say otherwise, levels are counted from the same method's conduction edge in the perfect cell, with its atoms at rest, so a positive one is in the band. The valence edge is that cell's highest filled level, and a level under it means that the holes would rather be in the band. Two charges' forms may lie at different places, and what is calculated from both then includes the energy of that move. A site that has no such form, as one that traps nothing, has no value. Two sites that lead to one form count once. Each quantity is over the sites that have it in all the methods shown, if there are at least four, and a method that lacks over a fifth of its sites isn't shown. Any groups are by the metals about the defect's anion, or for a level or a filling about the O that was taken out.", "film's_making": "The film is modelled by 8 cubic, periodic and stoichiometric cells of 168 atoms, with no surface and no hydrogen of their own. A learned potential cooled each from a melt, at 10 K/ps from 1,900 to 700 K, at no pressure. r²SCAN relaxed the cells to zero pressure, though a cube keeps a shear stress of about 1 GPa, and aged them: it put a vacancy (neutral, and +2) or a proton at each O, or a hydride beside each metal atom, relaxed, undid that and relaxed again, and kept any form that was over 0.04 eV lower with no O–O or metal–metal bond. A wider search can still find lower ones. A sputtered or ALD film isn't made so, and its structure may differ.", "known_errors": {"levels": "At 30 sites of ten such defects in three compositions, r²SCAN's search was repeated with up to twice the starts and other random shakes. Of their 55 forms, 51 kept their energy within 0.05 eV. The other four differed by 0.3 to 0.5 eV (20 to 35% of r²SCAN's mean gap), two each way, so a search can miss a lower form. The two that fell were among the five traps beside F or Cl, so the level (+1/−1) may well be too high, there by 0.15 eV. In cells four times as large, relaxed again in r²SCAN at the lower cutoff and with no new search, 55 formation energies moved by 0.13 eV, and 39 levels by 0.12 (root mean squares; both about 9% of that gap). Those of charged added O, of two holes and of two trapped electrons moved by up to 0.5. At the same structures, 16 r²SCAN levels differed in VASP by 0.04 eV, and 47 formation energies by 0.08 (root mean squares; 3 and 6% of that gap). From each method's conduction edge, 27 two-electron levels of added O, and of N, F or Cl in an O's place, lay on average 0.60 eV higher in r²SCAN than in the RPA with G₀W₀'s edge, and 0.42 higher in HSE06 (20 and 14% of G₀W₀'s gap). DD-PBE0's and HISS's differed from the RPA's by 2 and 4% of it (root mean squares)."}, "lab_check": {"levels": "No energy or level of this defect in an amorphous film was compared with a measurement, so those and their trends with composition are unchecked. In crystals, the enthalpies of making ZnF₂ and GaF₃ from their metals' oxides and F₂, with O₂ given off, were compared with measured ones, at 298 K and with r²SCAN's harmonic modes. HSE06's were 2.5% off (0.05 eV for each F; a root mean square), within our bar of 0.2 eV, r²SCAN's and DD-PBE0's 3%, and HISS's 6%. In crystalline In₂O₃ and ZnO, r²SCAN's search found no form that traps further electrons. That agrees with measured films of In₂O₃ and (Mg,Zn)O, in which F is a shallow donor, though most of their F gives no carrier. HSE06's gap of amorphous InGaZnO₄ is 21% under measured ones, and DD-PBE0's and HISS's are 8 to 9% over."}, "density_g/cm³": 5.08, "sites": "16 in 8 cells, each an O that was chosen at random, apart from its cell's others", "of_which_had_their_hops_searched,_and_so_could_settle_lower": 16, "mean_gap_eV": {"r²SCAN": 1.87, "HSE06": 3.1, "DD-PBE0": 4.44, "HISS": 4.05, "HSE06, relaxed": 3.13}, "sites_with_a_form_from_r²SCAN's_search,_by_charge": {"+1": 16, "−1": 16}, "sites_with_both_even_charges,_by_the_stablest_at_the_conduction_edge": {"r²SCAN": {"+1": 16}, "HSE06": {"+1": 15, "−1": 1}, "DD-PBE0": {"−1": 12, "+1": 4}, "HISS": {"−1": 9, "+1": 7}, "HSE06, relaxed": {"+1": 15, "−1": 1}}, "the level (+1/−1) from the conduction edge, in eV": {"sites": 16, "mean": {"r²SCAN": 0.5, "HSE06": 0.27, "DD-PBE0": -0.25, "HISS": 0.0, "HSE06, relaxed": 0.25}, "standard_deviation": {"r²SCAN": 0.23, "HSE06": 0.25, "DD-PBE0": 0.27, "HISS": 0.32, "HSE06, relaxed": 0.25}, "least": {"r²SCAN": 0.14, "HSE06": -0.14, "DD-PBE0": -0.68, "HISS": -0.48, "HSE06, relaxed": -0.16}, "most": {"r²SCAN": 0.88, "HSE06": 0.68, "DD-PBE0": 0.2, "HISS": 0.51, "HSE06, relaxed": 0.66}, "HSE06's_mean_by_the_metals": {"Ga2Zn": "0.35 at 7 sites", "Ga2Zn2": "0.45 at 3 sites", "Ga3": "0.09 at 6 sites"}}, "the formation energy at charge +1, in eV": {"sites": 16, "mean": {"r²SCAN": -0.37, "HSE06": -0.08, "DD-PBE0": 0.45, "HISS": 0.3, "HSE06, relaxed": -0.06}, "standard_deviation": {"r²SCAN": 0.41, "HSE06": 0.43, "DD-PBE0": 0.45, "HISS": 0.48, "HSE06, relaxed": 0.42}, "least": {"r²SCAN": -0.89, "HSE06": -0.58, "DD-PBE0": -0.05, "HISS": -0.33, "HSE06, relaxed": -0.55}, "most": {"r²SCAN": 0.5, "HSE06": 0.81, "DD-PBE0": 1.36, "HISS": 1.25, "HSE06, relaxed": 0.83}, "HSE06's_mean_by_the_metals": {"Ga2": "0.06 at 7 sites", "GaZn": "-0.39 at 6 sites"}}, "the formation energy at charge −1, in eV": {"sites": 16, "mean": {"r²SCAN": 0.63, "HSE06": 0.46, "DD-PBE0": -0.04, "HISS": 0.29, "HSE06, relaxed": 0.44}, "standard_deviation": {"r²SCAN": 0.48, "HSE06": 0.51, "DD-PBE0": 0.57, "HISS": 0.66, "HSE06, relaxed": 0.51}, "least": {"r²SCAN": -0.32, "HSE06": -0.48, "DD-PBE0": -1.07, "HISS": -0.93, "HSE06, relaxed": -0.53}, "most": {"r²SCAN": 1.52, "HSE06": 1.44, "DD-PBE0": 1.07, "HISS": 1.59, "HSE06, relaxed": 1.42}, "HSE06's_mean_by_the_metals": {"Ga2": "0.37 at 5 sites", "Ga2Zn": "0.19 at 3 sites", "GaZn": "0.72 at 5 sites"}}, "the Fermi level at which the ion at charge +1 would take two electrons and part into a neutral vacancy and a distant ion, from the conduction edge, in eV": {"sites": 14, "mean": {"r²SCAN": 0.38, "HSE06": 0.13, "DD-PBE0": -0.39, "HISS": -0.16, "HSE06, relaxed": 0.11}, "standard_deviation": {"r²SCAN": 0.19, "HSE06": 0.2, "DD-PBE0": 0.2, "HISS": 0.21, "HSE06, relaxed": 0.19}, "least": {"r²SCAN": 0.13, "HSE06": -0.11, "DD-PBE0": -0.65, "HISS": -0.48, "HSE06, relaxed": -0.12}, "most": {"r²SCAN": 0.71, "HSE06": 0.5, "DD-PBE0": -0.01, "HISS": 0.23, "HSE06, relaxed": 0.47}, "HSE06's_mean_by_the_metals": {"Ga2Zn": "0.08 at 7 sites", "Ga3": "0.15 at 6 sites"}}, "the energy of filling the same site's vacancy from ½F₂, from charge 0 to +1, with electrons at the conduction edge, in eV": {"sites": 14, "mean": {"r²SCAN": -4.37, "HSE06": -3.92, "DD-PBE0": -3.52, "HISS": -3.96, "HSE06, relaxed": -3.9}, "standard_deviation": {"r²SCAN": 0.43, "HSE06": 0.43, "DD-PBE0": 0.42, "HISS": 0.45, "HSE06, relaxed": 0.42}, "least": {"r²SCAN": -5.19, "HSE06": -4.76, "DD-PBE0": -4.34, "HISS": -4.73, "HSE06, relaxed": -4.73}, "most": {"r²SCAN": -3.64, "HSE06": -3.22, "DD-PBE0": -2.82, "HISS": -3.19, "HSE06, relaxed": -3.19}, "HSE06's_mean_by_the_metals": {"Ga2Zn": "-3.90 at 7 sites", "Ga3": "-3.91 at 6 sites"}}, "the energy of filling the same site's vacancy from ½F₂, from charge +2 to +1, with electrons at the conduction edge, in eV": {"sites": 13, "mean": {"r²SCAN": -4.81, "HSE06": -4.88, "DD-PBE0": -5.53, "HISS": -5.57, "HSE06, relaxed": -4.89}, "standard_deviation": {"r²SCAN": 0.49, "HSE06": 0.49, "DD-PBE0": 0.49, "HISS": 0.51, "HSE06, relaxed": 0.49}, "least": {"r²SCAN": -5.5, "HSE06": -5.54, "DD-PBE0": -6.15, "HISS": -6.19, "HSE06, relaxed": -5.55}, "most": {"r²SCAN": -3.8, "HSE06": -3.89, "DD-PBE0": -4.57, "HISS": -4.57, "HSE06, relaxed": -3.91}, "HSE06's_mean_by_the_metals": {"Ga2Zn": "-4.86 at 6 sites", "Ga3": "-4.90 at 6 sites"}}}